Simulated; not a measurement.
{"formula": "MoMnPt6", "space_group": "P4/mmm", "property": "Bader charges", "method": {"name": "r²SCAN, with Bader's analysis of the density", "program": "our DFT code", "known_error": "In our tests on over 100 crystals, our DFT code's and VASP's mean charges of an element differed by 0.01 e in the median, and by about 0.3 e at most, in perchlorates, where our DFT code's match a calculation with all the electrons."}, "notes": ["A Bader charge is not an oxidation state: in a salt it's usually smaller, and in an alloy it also counts how the atoms share the space.", "Our own script averages the atoms' charges, and gives any maximum of the density on a bond between two like atoms of a non-metal or metalloid to those atoms.", "Electrons between the atoms, as in an electride, count as an atom's unless the density has a maximum there.", "The values leave out spin–orbit coupling.", "The remaining notes are on the crystal's structure and ground state.", "r²SCAN can give a metal moments that are too large, or that the real one lacks, and can choose the wrong order."], "values": {"mean_charges_e": {"Mo": 1.3, "Mn": 1.1, "Pt": -0.4}, "mean_basin_volumes_Å3": {"Mo": 12.1, "Mn": 9.9, "Pt": 16.5}}, "structure": {"cell": {"a": 3.932, "c": 7.842}, "sites": [["Mo", "1a", 0, 0, 0], ["Mn", "1b", 0, 0, 0.5], ["Pt", "1c", 0.5, 0.5, 0], ["Pt", "1d", 0.5, 0.5, 0.5], ["Pt", "4i", 0, 0.5, 0.2456]], "relaxed_in": "r²SCAN", "starting_structure": "a calculated one, made by putting other elements into a structure from the Materials Project or the Crystallography Open Database and relaxing it with the learned potential PET-OMat"}, "ground_state": {"method": "r²SCAN", "program": "our DFT code", "energy_above_hull_meV_per_atom": 14, "magnetic_order": "ferromagnetic"}, "run_times": {"this_property": ["Our DFT code, r²SCAN single point with Bader charges (8 atoms, 800 k-points, spin-polarised): 99 s on 4 vCPUs (AMD EPYC)."]}}